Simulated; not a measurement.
{"formula": "Rb3Sc3TiSe8", "space_group": "R-3m", "property": "band gap", "method": {"name": "HSE06, without phonons or spin–orbit coupling, but for the values that name the coupling", "program": "dft", "known_error": "In our tests on 150 semiconductors to which it gave 1 to 4 eV, HSE06 missed the measured gap by 0.3 eV on average, and was up to about 1 eV too narrow in ionic ones."}, "notes": ["The change that spin–orbit coupling makes to the gap is from HSE06 made self-consistent with it.", "In our tests on 16 gaps under 4 eV, HSE06 with the coupling was 0.2 eV narrower than measured on average, and it can be 1 eV narrower in an ionic crystal."], "structure": {"cell": {"a": 7.763, "c": 24.044}, "sites": [["Rb", "9d", 0.5, 0, 0.5], ["Sc", "9e", 0.5, 0, 0], ["Ti", "3a", 0, 0, 0], ["Se", "6c", 0, 0, 0.2708], ["Se", "18h", 0.1609, 0.8391, 0.0609]], "relaxed_in": "r²SCAN+rVV10", "starting_structure": "a calculated one from the Alexandria database"}, "values": {"band_gap_eV": 1.49, "gap_type": "direct", "valence_top_at": "Γ", "conduction_bottom_at": "Γ", "least_direct_gap_eV": 1.49, "band_gap_with_spin_orbit_eV": 1.33, "least_direct_gap_with_spin_orbit_eV": 1.33}, "ground_state": {"method": "r²SCAN+rVV10", "program": "dft", "energy_above_hull_meV_per_atom": 11, "band_gap_eV": 0.86, "magnetic_order": "none"}, "run_times": {"this_property": ["HSE06 single point with band energies, 2 runs (15 atoms, bands at 2 k-points): 31 s (16 k-points) and 71 s (50 k-points) on 16 vCPUs (Intel Xeon).", "r²SCAN+SOC single point with band energies (15 atoms, 36 k-points, with a search for the band edges over many further k-points): 19 s on 16 vCPUs (Intel Xeon).", "HSE06+SOC single point (15 atoms, 16 k-points): 2.1 min on 16 vCPUs (Intel Xeon).", "r²SCAN single point, 2 runs (15 atoms): 13 s (25 k-points) and 24 s (108 k-points) on 4 vCPUs (Intel Xeon).", "r²SCAN single point with band energies (15 atoms, 4×4×4 k-mesh, bands at 50 k-points): 18 s on 16 vCPUs (Intel Xeon).", "r²SCAN single point with band energies (15 atoms, 4×4×4 k-mesh, bands at 3 k-points): 22 s on 4 vCPUs (Intel Xeon).", "Together these used 74 vCPU-minutes."]}}